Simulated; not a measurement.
{"formula": "YMg4Ru", "space_group": "Cmmm", "property": "Mössbauer parameters", "of": {"nucleus": "99Ru"}, "method": {"name": "r²SCAN", "program": "dft", "known_error": "In our tests its isomer shifts missed 11 measured ones by 0.06 mm/s on average, of a range of 1.9."}, "notes": ["The parameters are for atoms at rest. Velocities are for the γ ray of 89.4 keV. The coupling is eQVzz, for the excited level's tabulated quadrupole moment Q of +231 mb (Stone, IAEA, INDC(NDS)-0833, 2021).", "The isomer shift is against Ru metal, from the density at the nucleus by a straight line that is fitted to the measured shifts of 11 sites. Four of those are complex ions, which we calculated in salts of our own choice. We haven't compared this nucleus's calculated couplings with measured ones.", "Where the asymmetry is near 1, the signs and Vzz's axis say little."], "structure": {"cell": {"a": 12.897, "b": 19.284, "c": 4.156}, "sites": [["Y", "4g", 0.2956, 0, 0], ["Y", "4i", 0, 0.3621, 0], ["Mg", "2a", 0, 0, 0], ["Mg", "2c", 0.5, 0, 0.5], ["Mg", "4i", 0, 0.1675, 0], ["Mg", "8p", 0.2506, 0.1655, 0], ["Mg", "8q", 0.1251, 0.255, 0.5], ["Mg", "8q", 0.1328, 0.0833, 0.5], ["Ru", "8q", 0.1482, 0.4004, 0.5]], "relaxed_in": "r²SCAN", "starting_structure": "a guess, made by putting other elements into another crystal's structure, and relaxing or resizing it with learned potentials"}, "values": {"sites": {"Ru": {"isomer_shift_mm_per_s": -0.16, "quadrupole_coupling_mm_per_s": 0.24, "Vzz_1e21_V_per_m2": 3.12, "asymmetry": 0.92, "Vzz_axis": "along c"}}}, "ground_state": {"method": "r²SCAN", "program": "dft", "energy_above_hull_meV_per_atom": 20, "magnetic_order": "none"}, "notes_on_the_results": {"notes": ["By Löwdin's projections, Ru's d orbitals hold 7.96 electrons, and dxy + dx²−y² − (dxz + dyz)/2 − dz² is −0.03, with z along the axis of Vzz. These counts move charge from anions to cations, so they compare only between sites with like neighbours, and to about 0.03 electron. A positive imbalance makes Vzz more positive, but uneven p orbitals, which aren't counted, often outweigh it."]}, "run_times": {"this_property": ["r²SCAN single point with electric field gradients, 2 runs (24 atoms): 26 s (168 k-points) and 35 s (384 k-points) on 16 vCPUs (Intel Xeon).", "r²SCAN single point (24 atoms, 168 k-points): 15 s on 16 vCPUs (AMD EPYC).", "Together these used 20 vCPU-minutes."]}}